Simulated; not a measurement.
{"formula": "Mn3O5F", "space_group": "C2/m", "property": "relaxed structure and formation energy", "method": {"name": "r²SCAN+U (U = 1.7 eV on Mn)", "program": "dft", "known_error": "On oxides and halides with a U in our tests, it missed measured formation enthalpies by 0.03 eV per atom and volumes by 1% on average. Its competing phases and elements may have used any of our builds. Put on one zero, their energies agreed within 0.13 meV per atom in nine of ten, but about one magnetic run in fifty ended in another state."}, "notes": ["A learned potential took the relaxation's first steps, and DFT finished it. No distortion of lower symmetry was looked for, except any that an order of spins or orbitals brings, so the crystal may be unstable against one.", "The hull is built from a list of measured and predicted phases of these elements, in the same method. Most of those were relaxed by a learned potential and then loosely by DFT, which in a few left the potential's cell as it was.", "The energies of the metals with a U, and of O₂, F₂ and Cl₂, each have a shift that is fitted to measured formation enthalpies.", "In our tests on fluorides of Cr and Co, the method favoured the metal's higher valence by about 0.2 eV per metal atom, which bears on the energy above the hull.", "The states at the Fermi level are averaged over about 0.1 eV.", "A label such as Mn1 counts that element's sites, in the structure's order.", "The formation energy is relative to Mn's fitted energy, O₂'s fitted energy and F₂'s fitted energy.", "The relaxed crystal is itself among the listed phases, one from the Materials Project.", "r²SCAN+U can choose the wrong magnetic order, or give one to a crystal that really has none."], "caution": "Some of these results are doubtful; see the notes after them.", "structure": {"cell": {"a": 8.701, "b": 6.206, "c": 7.106, "beta": 112.66}, "sites": [["Mn", "2a", 0, 0, 0], ["Mn", "2c", 0, 0, 0.5], ["Mn", "4i", 0.3187, 0, 0.3263], ["Mn", "4i", 0.328, 0, 0.8447], ["O", "4g", 0, 0.3063, 0], ["O", "4i", 0.0948, 0, 0.2922], ["O", "4i", 0.2278, 0, 0.0358], ["O", "8j", 0.1705, 0.1951, 0.664], ["F", "4i", 0.4414, 0, 0.6357]], "relaxed_in": "r²SCAN+U (U = 1.7 eV on Mn)", "before_relaxation": {"source": "a calculated one from the Materials Project", "space_group": "C2/m", "cell": {"a": 8.894, "b": 6.312, "c": 7.238, "beta": 113.02}, "sites": [["Mn", "2a", 0, 0, 0], ["Mn", "2c", 0, 0, 0.5], ["Mn", "4i", 0.3205, 0, 0.3243], ["Mn", "4i", 0.3279, 0, 0.8453], ["O", "4g", 0, 0.3063, 0], ["O", "4i", 0.0976, 0, 0.2931], ["O", "4i", 0.2273, 0, 0.0364], ["O", "8j", 0.169, 0.1954, 0.6672], ["F", "4i", 0.4372, 0, 0.6308]]}}, "values": {"formation_energy_eV_per_atom": -1.979, "energy_above_hull_meV_per_atom": 43, "band_gap_eV": 0.0, "states_at_fermi_level_per_eV_per_atom": 0.19, "unenhanced_sommerfeld_coefficient_mJ_per_K2_per_mol_of_atoms": 0.44, "density_g_per_cm3": 4.95, "volume_Å3_per_atom": 9.84, "magnetic_order": "ferromagnetic", "kind_of_order_is_decided_in_this_method": false, "net_moment_μB_per_formula_unit": 10.0, "dimensions_of_bonding": 3, "is_polar": false, "nearest_neighbours_Å": {"Mn–O": 1.87, "Mn–F": 2.0}, "neighbours": {"Mn1": "6 O (4 at 1.90 and 2 at 1.92 Å) [MnO₆ octahedron, angles 82 to 98°]", "Mn2": "6 O (4 at 1.92 and 2 at 1.95 Å) [MnO₆ octahedron, angles 78 to 102°]", "Mn3": "4 O (1 at 1.87, 2 at 1.89 and 1 at 1.91 Å) and 2 F at 2.00 and 2.04 Å [MnO₄F₂ octahedron, angles 77 to 103°]", "Mn4": "5 O (1 at 1.88 and 4 at 1.91 Å) and 1 F at 2.08 Å [MnO₅F octahedron, angles 78 to 101°]", "O1, O2, O3 and O4": "3 Mn at 1.87 to 1.95 Å", "F": "3 Mn (1 at 2.00, 1 at 2.04 and 1 at 2.08 Å)"}, "shortest_distances_of_other_pairs_Å": {"Mn–Mn": 2.85}, "lowest_mixture_of_other_formulas": [{"formula": "MnO2", "space_group": "P4_2/mnm", "share_of_atoms": 0.833, "formation_energy_eV_per_atom": -1.836, "structure_is_from": "the Materials Project"}, {"formula": "MnF2", "space_group": "P4_2/mnm", "share_of_atoms": 0.167, "formation_energy_eV_per_atom": -2.953, "structure_is_from": "the Materials Project"}], "energy_above_that_mixture_meV_per_atom": 43}, "notes_on_the_results": {"notes": ["Through their 6 O, Mn1 and Mn2 each share edges with 2 Mn, and corners with 8 Mn (Mn–O–Mn 129 to 134°). Through its 4 O and 2 F, Mn3 shares edges with 2 Mn, and corners with 8 Mn (Mn–O/F–Mn 125 to 132°). Through its 5 O and 1 F, Mn4 shares edges with 2 Mn, and corners with 8 Mn (Mn–O/F–Mn 125 to 132°).", "Another structure of this formula, one from the Materials Project in space group P-1, lies 9 meV per atom below the crystal. That structure has a formation energy of −1.988 eV per atom and 9.8 Å³ per atom, and is listed with 18 atoms in its primitive cell. On its own mesh of k-points, that structure's gap is zero in r²SCAN+U (a full calculation may find another magnetic order, and a gap that differs by about 1 eV).", "The magnetic order is undecided, since the lowest states are too close to rank with confidence.", "Occupations of the d shells' natural orbitals, out of 1 for each spin, with U = 1.7 eV on Mn: Mn1, majority 0.99 × 2, 0.98, 0.57, 0.53 and minority 0.28 × 2, 0.12, 0.11, 0.07; Mn2, majority 0.99 × 2, 0.98, 0.58, 0.56 and minority 0.28, 0.25, 0.11 × 2, 0.07; Mn3, majority 0.99 × 3, 0.76, 0.52 and minority 0.25, 0.20, 0.11, 0.09, 0.06; Mn4, majority 0.99 × 2, 0.98, 0.66, 0.52 and minority 0.29, 0.21, 0.11 × 2, 0.07.", "The electrons with a U may settle in several states, and this is the lowest that a search found in this cell.", "It has no gap, as the valence and conduction bands overlap, by at least 0.47 eV.", "The crystal comes out as a metal with its U, which suits insulators: a U favours moments, and an order of charges or orbitals that would open a gap can be missed."]}, "run_times": {"relaxation_and_ground_state": ["The learned potential PET-OMat, first guess at the structure, which DFT may not use (18 atoms): 8 s on 4 vCPUs (Intel Xeon).", "r²SCAN+U single point, 12 runs (18 atoms, spin-polarised): from 10 s (32 k-points, light settings) to 75 s (60 k-points) on 4 vCPUs, summing to 6.5 min.", "r²SCAN+U single point, 34 runs (spin-polarised): from 10 s (18 atoms, 144 k-points, light settings) to 2.6 min (36 atoms, 294 k-points) on 16 vCPUs, summing to 17 min.", "r²SCAN+U search for the lowest filling of the orbitals, 2 runs (18 atoms, 16 k-points, spin-polarised, light settings): 12 to 57 s each on 4 vCPUs.", "r²SCAN+U relaxation, 7 runs (spin-polarised): from 45 s (18 atoms, 245 k-points, 9 steps) to 3.3 min (36 atoms, 120 k-points, 10 steps) on 16 vCPUs (Intel Xeon), summing to 13 min.", "r²SCAN+U single point with band energies, 4 runs (18 atoms, 486 k-points, spin-polarised): from 33 s (bands at 29 k-points) to 55 s (bands at 320 k-points) on 16 vCPUs (Intel Xeon), summing to 2.7 min.", "Together these used 9.1 vCPU-hours."]}}